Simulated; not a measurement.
{"formula": "C10H6CaN4O4", "space_group": "I4_1/amd", "property": "Seebeck coefficient against doping and temperature", "of": {"carriers": "electrons"}, "method": {"name": "Boltzmann equation at a constant relaxation time, on r²SCAN's bands with spin–orbit coupling and without rVV10", "program": "The DFT code and BoltzTraP2 26.3.1", "known_error": "In our only tests with gaps over 1 eV in r²SCAN, on three oxides and TiCoSb, whose gaps reach 2.2 eV, it fell short of all 14 measured coefficients, typically by a third. Our checks add no k-points between the lines that a note describes, so a value can occasionally be off by several times what they show, above all where many bands cross near an edge, as in a supercell."}, "notes": ["Each mass is that of one parabolic band with as many electrons and the same conductivity or Seebeck coefficient.", "The values without an axis are for grains of all orientations side by side.", "While one sign of carrier conducts, the coefficient depends on how the relaxation time changes with energy, and not on its length. The second set of values has scattering in proportion to the density of states, which in doped crystals missed measurements by more, nearly always falling short, and sometimes had the wrong sign.", "Doping only moves the Fermi level in the static crystal's bands, which is crude at 10²¹ per cm³. Phonon drag and polarons are left out, and whether the crystal can be so doped or so heated isn't calculated.", "The remaining notes are on the crystal's structure and ground state.", "The gap in r²SCAN+rVV10 is typically 20 to 30% too narrow, by our tests."], "caution": "Some of these results are doubtful; see the notes after them.", "structure": {"origin_choice": 2, "cell": {"a": 6.495, "c": 25.402}, "sites": [["Ca", "4a", 0, 0.75, 0.125], ["C", "8e", 0, 0.25, 0.1081], ["C", "8e", 0, 0.25, 0.168], ["C", "8e", 0, 0.25, 0.2727], ["C", "16h", 0, 0.0676, 0.2444], ["O", "16h", 0, 0.0782, 0.0857], ["N", "16h", 0, 0.0668, 0.1917], ["H", "8e", 0, 0.25, 0.3153], ["H", "16h", 0, 0.0802, 0.7358]], "relaxed_in": "r²SCAN+rVV10", "starting_structure": "a measured one from the Crystallography Open Database"}, "values": {"net_doping_per_cm3": [1e+18, 1e+19, 1e+20, 1e+21], "seebeck_coefficient_microvolt_per_K": {"300 K": [-705, -507, -309, -112], "600 K": [-755, -557, -358, -159], "900 K": [-789, -590, -392, -194]}, "seebeck_coefficient_with_scattering_by_density_of_states_microvolt_per_K": {"300 K": [-689, -491, -292, -92], "600 K": [-735, -536, -338, -136], "900 K": [-769, -571, -372, -174]}, "seebeck_coefficient_by_axis_microvolt_per_K": {"a": {"300 K": [-704, -505, -307, -109], "600 K": [-752, -554, -355, -155], "900 K": [-787, -588, -390, -192]}, "c": {"300 K": [null, null, null, null], "600 K": [null, null, null, null], "900 K": [null, null, null, null]}}, "conductivity_over_relaxation_time_1e18_per_ohm_m_s": {"300 K": [0.0063, 0.063, 0.62, 5.8], "600 K": [0.0049, 0.049, 0.48, 4.3], "900 K": [0.0037, 0.037, 0.37, 3.3]}, "conductivity_over_relaxation_time_by_axis_1e18_per_ohm_m_s": {"a": {"300 K": [0.0081, 0.081, 0.81, 7.4], "600 K": [0.0062, 0.062, 0.61, 5.4], "900 K": [0.0047, 0.047, 0.46, 4.1]}, "c": {"300 K": [null, null, null, null], "600 K": [null, null, null, null], "900 K": [null, null, null, null]}}, "fermi_level_above_the_conduction_band_bottom_eV": {"300 K": [-0.16, -0.1, -0.04, 0.05], "600 K": [-0.36, -0.24, -0.12, 0.02], "900 K": [-0.59, -0.41, -0.23, -0.03]}, "conductivity_mass_in_electron_masses": {"300 K": [4.5, 4.5, 4.5, 4.9], "600 K": [5.8, 5.8, 5.8, 6.5], "900 K": [7.6, 7.6, 7.7, 8.5]}, "seebeck_mass_in_electron_masses": {"300 K": [5.2, 5.2, 5.1, 4.1], "600 K": [3.8, 3.8, 3.8, 3.3], "900 K": [3.3, 3.3, 3.3, 3.0]}, "highest_power_factor_over_relaxation_time_1e10_W_per_m_K2_s": {"300 K": 8.8, "600 K": 11, "900 K": 12}, "doping_at_that_power_factor_per_cm3": {"300 K": 5e+20, "600 K": 7e+20, "900 K": 1e+21}, "seebeck_coefficient_at_that_power_factor_microvolt_per_K": {"300 K": -177, "600 K": -192, "900 K": -194}, "gap_of_these_bands_eV": 3.36}, "ground_state": {"method": "r²SCAN+rVV10", "program": "dft", "energy_above_hull_meV_per_atom": 218, "magnetic_order": "none"}, "notes_on_the_results": {"notes": ["The bands have a gap of 3.36 eV, against a gap of 3.37 eV without spin–orbit coupling.", "The sums count the calculated bands' states within 1.2 eV of the band edges, with BoltzTraP2's limit on the Fermi function's argument (fd._FD_XMAX) set to 60. For the second set, our script finds the mean squared velocity at each energy in bins of 0.005 meV, on up to eight randomly shifted k-meshes.", "BoltzTraP2 interpolated the bands from 178 k-points that symmetry leaves distinct, and misses further points near the edges by about 2 meV. The crystal's lattice planes lie up to 12.7 Å apart, so each k-point near a band edge was put on a line of 16 across the zone, at right angles to those planes. As a check, the sums were repeated with lines of half as many, and with a Fourier series that is smoother from one line to the next, each time with other random shifts. That changes the given tables of Seebeck coefficients and conductivities by 2% or less, with a coefficient's size taken as at least 86 μV/K and at most 500. Any that it changes by over 5%, or doesn't give, is null, as is an axis's coefficient wherever its conductivity is. So is any mass or power factor that rests on one, or itself changes by over 10%, or whose best doping isn't settled.", "The highest power factor is sought among the dopings of 10¹⁷ to 10²¹ per cm³ that give the coefficient the carriers' own sign, and leave the Fermi level within 0.5 eV of the gap. At 900 K it is still rising at one of those limits."]}, "run_times": {"this_property": ["r²SCAN single point (50 atoms, 25 k-points): 14 s on 4 vCPUs (AMD EPYC).", "r²SCAN single point (50 atoms, 64 k-points): 9 s on 16 vCPUs (AMD EPYC).", "r²SCAN single point with band energies, 2 runs (50 atoms, 25 k-points): 14 s (bands at 27 k-points) and 17 s (bands at 17 k-points) on 16 vCPUs (AMD EPYC).", "r²SCAN+SOC single point with band energies, 2 runs (50 atoms, 25 k-points): 15 s (bands at 12 k-points) and 83 s (bands at 61 k-points) on 16 vCPUs.", "r²SCAN+SOC single point with band energies (50 atoms, 25 k-points, bands at 135 k-points): 3.4 min on 16 vCPUs (Intel Xeon).", "BoltzTraP2, band interpolation and Boltzmann transport, 3 runs (50 atoms, 26 bands): from 10 s (100 irreducible k-points) to 16 s (178 irreducible k-points) on 4 vCPUs (AMD EPYC), summing to 41 s.", "Together these used 95 vCPU-minutes."]}}